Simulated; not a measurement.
{"formula": "ErNi2Si2", "space_group": "I4/mmm", "property": "relaxed structure and formation energy", "method": {"name": "r²SCAN", "program": "our DFT code", "known_error": "On compounds of trivalent lanthanides with 4f in the core in our tests, it missed measured volumes by 1.5% and five formation enthalpies by 0.1 eV per atom on average. Its competing phases and elements may have used one too. Put on one zero, their energies agreed within 0.13 meV per atom in nine of ten, but about one magnetic run in fifty ended in another state."}, "notes": ["A learned potential took the relaxation's first steps, and DFT finished it. No distortion of lower symmetry was looked for, except any that an order of spins or orbitals brings, so the crystal may be unstable against one.", "The hull is built from a list of measured and predicted phases of these elements, in the same method. Most of those were relaxed by a learned potential and then loosely by DFT, which in a few left the potential's cell as it was.", "The states at the Fermi level are averaged over about 0.1 eV.", "Er is calculated as trivalent, with its 4f electrons held in the core, so their moment and levels are left out. Its PAW file is pslibrary's, regenerated with an added f projector that was set by agreement with VASP."], "caution": "Some of these results are doubtful; see the notes after them.", "values": {"formation_energy_eV_per_atom": -0.878, "energy_above_hull_meV_per_atom": 0, "band_gap_eV": 0.0, "states_at_fermi_level_per_eV_per_atom": 0.6, "unenhanced_sommerfeld_coefficient_mJ_per_K2_per_mol_of_atoms": 1.41, "density_g_per_cm3": 7.8, "volume_Å3_per_atom": 14.51, "magnetic_order_without_4f_moments": "none", "dimensions_of_bonding": 3, "is_polar": false, "nearest_neighbours_Å": {"Ni–Si": 2.28, "Er–Si": 3.02}, "neighbours": {"Er": "8 Si at 3.02 Å and 8 Ni at 3.07 Å [2 more Si at 3.53 Å]", "Ni": "4 Si at 2.28 Å, 4 Ni at 2.77 Å and 4 Er at 3.07 Å", "Si": "4 Ni at 2.28 Å, 1 Si at 2.40 Å and 4 Er at 3.02 Å [1 more Er at 3.53 Å]"}, "shortest_distances_of_other_pairs_Å": {"Er–Er": 3.92}, "lowest_mixture_of_other_formulas": [{"formula": "ErNi3Si2", "space_group": "C2/m", "share_of_atoms": 0.6, "formation_energy_eV_per_atom": -0.788, "structure_is_from": "Alexandria"}, {"formula": "ErNiSi2", "space_group": "Cmcm", "share_of_atoms": 0.4, "formation_energy_eV_per_atom": -0.867, "structure_is_from": "the Materials Project"}], "energy_above_that_mixture_meV_per_atom": -58}, "measured": ["Measured at 295 K: a = 3.943 Å and c = 9.543 Å (Kończyk et al., Acta Crystallographica E, 2006; COD 2211527). The relaxed volume is 2.2% smaller. In the measured cell, the relaxed fractional coordinates put every atom within 0.02 Å of its measured place.", "Measured: volume 14.84 Å³/atom (295 K, diffraction)."], "structure": {"cell": {"a": 3.918, "c": 9.45}, "sites": [["Er", "2a", 0, 0, 0], ["Ni", "4d", 0, 0.5, 0.25], ["Si", "4e", 0, 0, 0.3732]], "relaxed_in": "r²SCAN", "before_relaxation": {"source": "a measured one from the Crystallography Open Database", "space_group": "I4/mmm", "cell": {"a": 3.943, "c": 9.543}, "sites": [["Er", "2a", 0, 0, 0], ["Ni", "4d", 0, 0.5, 0.25], ["Si", "4e", 0, 0, 0.3745]]}}, "notes_on_the_results": {"notes": ["The formation energy is relative to hcp Er (with weak ferromagnetic 5d moments in r²SCAN; another order or stacking of that metal may lie slightly lower), ferromagnetic fcc Ni and diamond Si.", "Another structure of this formula, one built by analogy with a form of ErPt₂Si₂, in space group P4/nmm, lies 3 meV per atom above the crystal, which counts as a tie, and has nearly the same volume.", "The relaxed crystal is itself among the listed phases, one from the Materials Project, and the Materials Project or the COD lists a sample in its space group.", "Formation energies here have false steps from one lanthanide to the next. The energy above the hull mostly cancels these steps. These calculations overstate the lanthanides' contraction. In our r²SCAN tests against measured cells, insulators' volumes were typically 2% too large with Pr or Nd and 1 to 2% too small with Dy to Tm, against 0.5% too large with Y, La or Lu.", "No lower state came from starting with parallel or opposed spins."]}, "run_times": {"relaxation_and_ground_state": ["Our DFT code, r²SCAN single point, 11 runs: from 6 s (5 atoms, 128 k-points, spin-polarised) to 20 s (10 atoms, 256 k-points, spin-polarised, light settings) on 4 vCPUs, summing to 2.4 min.", "Our DFT code, r²SCAN relaxation, 2 runs (5 atoms): 10 s (512 k-points, 5 steps) and 14 s (1,200 k-points, 6 steps) on 4 vCPUs (AMD EPYC).", "Our DFT code, r²SCAN single point with band energies (5 atoms, 600 k-points, bands at 284 k-points): 10 s on 4 vCPUs (AMD EPYC).", "Together these used 12 vCPU-minutes."]}}